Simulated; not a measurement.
{"formula": "Cu2InAlTe4", "space_group": "I-4", "property": "point defect", "of": {"defect": "Nd on In's site"}, "method": {"name": "r²SCAN+rVV10 supercell at one k-point, searched from several starting structures in PBEsol, corrected for its size, and set against HSE06's band edges, with the 4f electrons of Nd held in the core, as many as Nd³⁺ has", "program": "VASP 6.6.1, with our DFT code for the band edges and the permittivity, and pydefect 0.10.1 for the correction", "known_error": "This sort of defect wasn't checked systematically, but donors' levels deeper than 0.1 eV were 0.4 eV from measured ones on average, and anion vacancies' 0.6 eV; any level at which the 4f shell of Nd gains or loses an electron is missing, and so is any charge that needs one; formation energies were 0.5 eV off for Schottky and Frenkel pairs, nearly all in halides, and a like calculation of neutral oxygen vacancies was 0.8 eV off."}, "notes": ["Charges from +2 to −2 were calculated, in a supercell of 48 atoms whose images lie 11.4 Å apart. There, at one mean-value k-point, away from Γ, VASP relaxed 15 defect structures with PBEsol, and then, with r²SCAN+rVV10, the best at each charge that the defect held. A relaxation stops, often at its first step in the second functional, once it is predicted to gain under 4 meV more in the first or 8 meV in the second, and that gain is counted. One that runs out of steps may have up to 50 meV left. The size correction (after Kumagai and Oba) uses a static permittivity of 11.6 to 11.9 by axis.", "The remaining notes are on the crystal's structure and ground state.", "r²SCAN+rVV10 puts Cu's and Ag's filled d levels too high, so such a compound's gap is typically 0.6 to 1.1 eV too narrow, and can close.", "With spin–orbit coupling a gap in r²SCAN+rVV10 is usually too narrow, so it needn't be nearer the real one than the gap without."], "caution": "Some of these results are doubtful; see the notes after them.", "structure": {"cell": {"a": 6.106, "c": 12.182}, "sites": [["Cu", "2a", 0, 0, 0], ["Cu", "2c", 0, 0.5, 0.25], ["In", "2b", 0, 0, 0.5], ["Al", "2d", 0, 0.5, 0.75], ["Te", "8g", 0.2286, 0.2372, 0.1303]], "relaxed_in": "r²SCAN+rVV10", "starting_structure": "a calculated one, made by putting other elements into a structure from the Materials Project or the Crystallography Open Database and relaxing it with the learned potential PET-OMat"}, "values": {"host_band_gap_eV": 1.55, "stable_charges": [0], "transition_levels": [], "formation_energy_with_fermi_level_at_valence_band_top_eV": {"0": 1.66, "-1": 3.42, "-2": 4.77}, "formation_energy_with_fermi_level_in_mid_gap_eV": 1.66, "growth_for_these_energies": {"favours_the_defect": "most", "chemical_potentials_from_elements_at_0_K_eV": {"Nd": -4.14, "In": -0.94}, "in_equilibrium_with": ["elemental Cu", "solid CuAlTe₂ from the Materials Project", "solid Cu₇Te₄ from OQMD", "solid Nd₁₀Te₁₉ (structure by analogy)"]}}, "ground_state": {"method": "r²SCAN+rVV10", "program": "our DFT code", "energy_above_hull_meV_per_atom": 2, "magnetic_order": "none"}, "notes_on_the_results": {"notes": ["Aligned by the mean electrostatic potential, HSE06's valence-band top lies 0.43 eV below r²SCAN+rVV10's, and its conduction-band bottom 0.13 eV above r²SCAN+rVV10's, whose gap is 0.99 eV with the supercell's settings. These values leave out spin–orbit coupling, which narrows the ground state's gap by 0.18 eV. Unless it is said below, a deep level stays put while those edges move, so its depth changes by that edge's shift.", "The defect is neutral at every Fermi level, with no level in the gap. No negative state was found to be stable in the gap (though −2 misses by under 0.01 eV).", "At a charge of 0, it has 4 Te at 2.98 to 3.62 Å, 2 Cu at 3.18 to 3.27 Å and 1 Al at 3.51 Å, where In had 4 Te at 2.80 Å, and lies 1.4 Å off the site.", "At a charge of −2 it or the atoms near it can rearrange, but the best such structure that was found misses being stable by 0.00 eV where it comes nearest: it has 5 Te at 3.01 to 3.27 Å, 2 Cu at 3.57 Å and 1 Al at 3.60 Å, where In had 4 Te at 2.80 Å, and lies 0.9 Å off the site, and one Te atom has moved 1.0 Å towards the defect's site.", "These energies put the crystal 2 meV per atom above its competing phases of other formulas, which is within the functional's error, so it is taken as level with them, which narrows the chemical potentials' range or fixes them.", "At a charge of −2 at least one starting structure didn't settle, or rearranged the whole cell, and is left out. The 4f electrons of Nd are held in the core, so any band edge, level or trapping that they would bring is left out.", "At a charge of −1, where it isn't stable, the last carriers may be the band's own, which only so small a cell holds near the defect. An electron that might trap itself beside it wasn't sought. Only the nearest neighbours are listed, so longer bonds may be left out."]}, "run_times": {"this_property": ["Our DFT code, r²SCAN single point, 2 runs (8 atoms): 8 s (4×4×4 k-mesh) and 15 s (200 k-points) on 4 vCPUs (AMD EPYC).", "Our DFT code, r²SCAN single point with band energies, 3 runs (8 atoms): from 12 s (4×4×4 k-mesh, bands at 23 k-points) to 22 s (4×4×4 k-mesh, bands at 62 k-points) on 4 vCPUs (AMD EPYC), summing to 46 s.", "Our DFT code, HSE06 single point with band energies (8 atoms, 75 k-points, bands at 2 k-points): 67 s on 16 vCPUs (AMD EPYC).", "Our DFT code, r²SCAN DFPT Γ-point phonons, permittivity and Born charges with their ground state (8 atoms, 5×5×5 k-mesh, 7×7×7 k-mesh for the density and further k-points of its own for the field's response): 89 s on 16 vCPUs (AMD EPYC).", "pydefect, finite-size charge corrections, 15 runs: 2 to 3 s each on 4 vCPUs, summing to 31 s.", "Its runs, timed or not, include those on the perfect crystal, and any on an element, but not those behind its hull of competing phases."]}}